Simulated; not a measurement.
{"formula": "Nb3Rh4Zn", "space_group": "Pmma", "property": "Bader charges", "method": {"name": "r²SCAN, with Bader's analysis of the density", "program": "our DFT code", "known_error": "In our tests on over 100 crystals, our DFT code's and VASP's mean charges of an element differed by 0.01 e in the median, and by about 0.3 e at most, in perchlorates, where our DFT code's match a calculation with all the electrons."}, "notes": ["Sites are numbered by element in the order of the structure's list, and are given only where an element's atoms differ by 0.05 e or more.", "A Bader charge is not an oxidation state: in a salt it's usually smaller, and in an alloy it also counts how the atoms share the space.", "Our own script averages the atoms' charges, and gives any maximum of the density on a bond between two like atoms of a non-metal or metalloid to those atoms.", "Electrons between the atoms, as in an electride, count as an atom's unless the density has a maximum there."], "values": {"mean_charges_e": {"Nb": 1.15, "Rh": -0.91, "Zn": 0.18}, "charges_of_unlike_sites_e": {"Nb1": 1.21, "Nb2": 1.1, "Nb3": 1.16}, "mean_basin_volumes_Å3": {"Nb": 13.3, "Rh": 17.3, "Zn": 11.9}}, "structure": {"cell": {"a": 9.036, "b": 5.665, "c": 4.729}, "sites": [["Nb", "2a", 0, 0, 0], ["Nb", "2e", 0.25, 0, 0.3887], ["Nb", "2f", 0.25, 0.5, 0.3595], ["Rh", "4h", 0, 0.2534, 0.5], ["Rh", "4k", 0.25, 0.2572, 0.8726], ["Zn", "2b", 0, 0.5, 0]], "relaxed_in": "r²SCAN", "starting_structure": "a calculated one from the Alexandria database"}, "ground_state": {"method": "r²SCAN", "program": "our DFT code", "energy_above_hull_meV_per_atom": 59, "magnetic_order": "none"}, "run_times": {"this_property": ["Our DFT code, r²SCAN single point with Bader charges (16 atoms, 378 k-points): 24 s on 16 vCPUs (Intel Xeon)."]}}